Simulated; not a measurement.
{"formula": "La2CuO4", "space_group": "Cmce", "property": "effective masses", "method": {"name": "r²SCAN without spin–orbit coupling or phonons, as the bare bands' conductivity masses, averaged over each edge's carriers at 300 K", "program": "The DFT code and BoltzTraP2 26.3.1", "known_error": "We have no test on magnets, whose masses depend strongly on the functional."}, "notes": ["A carrier's mass is the harmonic mean over directions.", "The distance to the next band is the least at one k-point, among the states within 0.1 eV of the edge.", "The moments are held in their order, which a real crystal may have lost at 300 K. Another order, even of nearly the same energy, can halve or double a heavy mass.", "Values are capped at 50 mₑ. A heavier mass is only rough, and the interpolation's noise can make it far too light.", "The magnetic cell is 3 times as large as the crystal's primitive cell. That folds the bands, so the next band can be the same one, brought from another wavevector.", "The remaining notes are on the crystal's structure and ground state.", "A real form can lie above another if it is made at high pressure or temperature. DFT can also misrank two forms, as r²SCAN puts rutile above anatase, and hcp Co above bcc.", "r²SCAN can choose the wrong magnetic order, or give one to a crystal that really has none."], "caution": "Some of these results are doubtful; see the notes after them.", "structure": {"cell": {"a": 5.324, "b": 13.143, "c": 5.454}, "sites": [["La", "8f", 0, 0.1389, 0.4888], ["Cu", "4a", 0, 0, 0], ["O", "8e", 0.25, 0.4901, 0.25], ["O", "8f", 0, 0.1856, 0.0517]], "relaxed_in": "r²SCAN", "starting_structure": "a calculated one from the Materials Project"}, "values": {"electron_mass_mₑ": 1.7, "electron_masses_by_direction_mₑ": {"along a": 1.1, "along c": 1.2, "along b": "over 50"}, "electron_density_of_states_mass_mₑ": 3.9, "effective_density_of_conduction_states_at_300_K_per_cm3": 1.9e+20, "distance_to_the_next_conduction_band_of_its_spin_eV": 0.0, "hole_mass_mₑ": 1.3, "hole_masses_by_direction_mₑ": {"along c": 0.48, "along a": 3.6, "along b": "over 50"}, "hole_density_of_states_mass_mₑ": 4.0, "effective_density_of_valence_states_at_300_K_per_cm3": 2e+20, "distance_to_the_next_valence_band_of_its_spin_eV": 0.0}, "ground_state": {"method": "r²SCAN", "program": "dft", "energy_above_hull_meV_per_atom": 25, "magnetic_order": "antiferromagnetic"}, "notes_on_the_results": {"notes": ["Electrons: 1.10 mₑ along a, 1.20 along c and 2100 along b, with a harmonic mean of 1.72. Their density-of-states mass, with all bands and valleys, is 3.91 mₑ. Three bands of one spin meet at the edge, to within 5 meV.", "Holes: 0.48 mₑ along c, 3.65 along a and 57 along b, with a harmonic mean of 1.26. Their density-of-states mass, with all bands and valleys, is 3.97 mₑ. Two bands of one spin meet at the edge, to within 5 meV.", "The gap of these bands, 0.88 eV, is well under HSE06's, 3.28, but HSE06 can overstate the gaps of such compounds, so either may be the nearer.", "The remaining notes are on the crystal's structure and ground state.", "The crystal's relaxation began in space group Cmc2_1 with 42 atoms in the primitive cell, and ended within 0.03 Å of the higher symmetry of space group Cmce.", "The crystal lies 25 meV per atom above another structure of this formula, one from the Materials Project in space group I4/mmm.", "Without a U, the gap in r²SCAN of a compound with moments on an open d shell can be several times too narrow."]}, "run_times": {"this_property": ["r²SCAN single point with band energies, 12 runs (42 atoms, 100 k-points, spin-polarised): from 2.5 min (bands at 1 k-point) to 12 min (bands at 123 k-points) on 16 vCPUs, summing to 72 min.", "BoltzTraP2, band interpolation and Boltzmann transport (42 atoms, 16 bands, 762 irreducible k-points): 27 s on 4 vCPUs (AMD EPYC).", "Together these used 19 vCPU-hours."]}}